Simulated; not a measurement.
{"material": "amorphous Ge₃₇As₂₃Se₄₀", "nominal_atomic_percent": {"As": 23.0, "Ge": 37.0, "Se": 40.0}, "how_its_cells_were_made": "A learned potential (a NEP) cooled 6 melts of about 100 atoms (starting temperature 1200 K) at 0.7 K/ps, under 0.3 GPa, and another, PET-MAD, annealed them. VASP, in r²SCAN+rVV10 without spin, then relaxed each glass's atoms and volume at 0 K. The melts were cooled under a load, which was chosen to bring six trial glasses near their measured densities. So fast a quench leaves more disorder than a real glass has, and the composition may really crystallise or unmix.", "cell": "Number 5 of 6. One cell's values scatter about the glass's.", "atoms_in_the_cell": {"As": 22, "Ge": 36, "Se": 39}, "structure": {"method": "A learned potential's quench, last relaxed in r²SCAN+rVV10 by our DFT code.", "cubic_cell_side_angstrom": 13.724, "positions_angstrom": {"As": [[13.38, 9.6, 4.47], [8.68, 7.77, 3.41], [5.54, 3.51, 13.28], [2.07, 4.29, 13.29], [12.71, 4.15, 10.42], [5.96, 5.98, 12.88], [10.69, 12.22, 12.7], [3.75, 3.61, 11.56], [10.24, 6.56, 2.0], [0.01, 7.7, 2.91], [5.14, 13.66, 3.5], [7.49, 12.96, 4.07], [4.79, 6.76, 1.23], [3.66, 9.88, 4.37], [9.39, 6.38, 5.42], [11.83, 6.04, 4.9], [7.06, 10.8, 2.9], [4.08, 12.14, 5.22], [3.97, 6.8, 11.5], [9.25, 13.32, 0.72], [4.05, 8.29, 7.98], [12.2, 4.02, 6.36]], "Ge": [[12.36, 11.66, 0.72], [6.63, 6.36, 2.94], [1.03, 6.64, 12.58], [3.12, 1.26, 11.01], [10.43, 9.79, 7.78], [10.95, 7.99, 0.02], [10.42, 2.52, 5.5], [11.13, 4.88, 12.23], [4.69, 6.18, 9.23], [10.2, 9.85, 11.79], [5.64, 12.24, 1.51], [1.51, 9.44, 1.56], [8.9, 10.99, 1.38], [1.61, 4.33, 4.1], [5.17, 8.58, 5.8], [8.52, 5.64, 0.4], [7.36, 3.65, 8.51], [10.81, 13.22, 10.39], [10.06, 7.0, 7.98], [13.15, 1.41, 3.59], [13.49, 13.66, 1.66], [4.96, 1.44, 7.67], [9.64, 2.74, 8.82], [0.96, 2.1, 13.62], [2.38, 11.98, 12.65], [11.17, 4.65, 8.53], [3.93, 4.44, 1.22], [0.91, 3.31, 6.32], [1.66, 9.56, 5.86], [8.56, 4.09, 4.98], [12.96, 11.48, 7.93], [4.82, 9.26, 12.0], [1.81, 3.47, 8.75], [4.04, 10.68, 9.0], [6.38, 11.89, 6.03], [6.96, 12.23, 10.44]], "Se": [[2.62, 9.95, 10.91], [2.08, 0.44, 1.24], [0.62, 1.02, 5.59], [12.83, 13.49, 9.21], [12.25, 7.55, 6.74], [3.8, 10.86, 0.77], [0.85, 1.06, 11.53], [7.01, 13.58, 13.65], [6.57, 13.18, 8.03], [7.23, 9.68, 6.3], [0.92, 11.29, 3.16], [12.65, 5.95, 0.08], [6.72, 3.28, 6.22], [7.52, 4.08, 2.83], [13.48, 3.64, 2.74], [11.02, 10.5, 2.36], [9.75, 1.54, 10.9], [9.61, 3.55, 13.45], [2.69, 0.96, 8.66], [12.38, 1.66, 0.27], [9.75, 1.04, 7.18], [0.02, 10.1, 13.37], [12.45, 9.64, 9.27], [3.64, 3.32, 3.32], [10.79, 1.09, 3.69], [6.01, 2.21, 9.8], [6.3, 9.85, 9.95], [5.53, 6.34, 5.11], [3.75, 4.58, 7.72], [1.84, 7.7, 7.33], [4.45, 13.24, 11.81], [1.49, 11.59, 7.18], [7.1, 5.95, 9.11], [8.22, 9.57, 13.31], [0.21, 6.2, 10.31], [9.32, 11.49, 9.58], [2.07, 6.62, 3.55], [9.61, 6.71, 11.9], [11.31, 11.55, 6.27]]}}, "density": {"method": "The volume that VASP's r²SCAN+rVV10 gave after the learned potential's quench.", "known_error": "It was about 4% under the measured density in 32 chalcogenide glasses and films.", "g_per_cm3": 4.72}, "thermal_conductivity": {"method": "Calculated by the harmonic theory of Allen and Feldman, in r²SCAN+rVV10 without spin, by our plane-wave PAW DFT code. That relaxed the cell's atoms again at its volume, to 0.003 eV/Å, and found its force constants by perturbation theory, at 300 eV and Γ. They were interpolated to 4×4×4 wavevectors, with the long-ranged forces of the Born charges. A mode's diffusivity sums its couplings to the others by the heat flux, and we gave that sum's delta function a Gaussian's standard deviation of 0.44 meV, which is four spacings of the lower half of the modes. The modes have Bose–Einstein statistics, and the structure is frozen at every temperature. Anharmonicity, the long free paths of sound waves, any electrons' heat and a film's interfaces are left out.", "known_error": "It usually reads low, and it failed its check on changes. For about 35 chalcogenide glasses and films at room temperature, it gave a median of about 0.75 of the measured value, and 0.6 to 1.15 for eight in ten. Most bulk selenides read about 0.7, as did Ge₂Sb₂Te₅, the best-measured film, while one laboratory's films and two Te-rich glasses mostly read high. It followed the changes among bulk Ge–Ga–Se glasses, but among like tellurides it did worse than assuming none. Other temperatures are unchecked, and many such glasses soften or crystallise below 600 K.", "at_300_k_w_per_m_k": 0.196, "along_x_y_and_z_at_300_k_w_per_m_k": [0.195, 0.185, 0.21], "by_temperature_w_per_m_k": {"100 K": 0.174, "150 K": 0.187, "200 K": 0.192, "250 K": 0.195, "300 K": 0.196, "400 K": 0.198, "500 K": 0.199, "600 K": 0.199}}, "dielectric_response": {"method": "Perturbation theory in r²SCAN+rVV10 by our DFT code, on one shifted k-point, with the ions' part from the harmonic modes at Γ. One soft mode can dominate that part in a cell.", "known_error": "These weren't checked against measurements, and defect levels in a quenched cell's gap can inflate them. In 99 chalcogenide cells the electronic constant was a median 6% above that of a method in VASP, and the static one 9%. In this cell, the program warned that the k-points may be too few for this response.", "electronic_dielectric_constant": 11.9, "static_dielectric_constant": 19.6, "mean_born_charges_e": {"As": -0.27, "Ge": 2.12, "Se": -1.81}}, "run_times": ["r²SCAN+rVV10 relaxation, perturbation theory with a field and Allen–Feldman sums in our DFT code (97 atoms): 1,020 s on 16 vCPUs (AMD EPYC)."]}